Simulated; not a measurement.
{"formula": "BaNi12P6", "space_group": "R-3m", "property": "electric field gradients and quadrupole couplings", "method": {"name": "r²SCAN", "program": "our DFT code", "known_error": "In our tests on 74 crystals, 83 quadrupole couplings of various elements lay typically 10% from the measured ones, and within 25% four times in five, though small ones can be far off."}, "notes": ["The gradients are for atoms at rest. Vzz is the tensor's principal value of largest size. A coupling is the size of eQVzz/h, for the isotope's tabulated quadrupole moment Q (Stone, IAEA, INDC(NDS)-0833, 2021). A site's number counts its element's sites in the structure's order."], "caution": "Some of these results are doubtful; see the notes after them.", "structure": {"cell": {"a": 10.264, "c": 8.123}, "sites": [["Ba", "3a", 0, 0, 0], ["Ni", "18g", 0.3651, 0, 0.5], ["Ni", "18h", 0.0974, 0.9026, 0.3745], ["P", "18h", 0.1398, 0.8602, 0.6314]], "relaxed_in": "r²SCAN", "starting_structure": "a calculated one from the Alexandria database"}, "values": {"sites": {"Ba": {"Vzz_1e21_V_per_m2": 1.65, "asymmetry": 0.0, "Vzz_axis": "along c", "isotope": "137Ba", "quadrupole_coupling_size_MHz": 9.42, "highest_NQR_line_MHz": 4.71}, "Ni1": {"Vzz_1e21_V_per_m2": -3.76, "asymmetry": 0.06, "isotope": "61Ni", "quadrupole_coupling_size_MHz": 14.7, "highest_NQR_line_MHz": 7.37}, "Ni2": {"Vzz_1e21_V_per_m2": -3.32, "asymmetry": 0.8, "isotope": "61Ni", "quadrupole_coupling_size_MHz": 13.0, "highest_NQR_line_MHz": 7.17}, "P": {"Vzz_1e21_V_per_m2": 1.17, "asymmetry": 0.61}}}, "ground_state": {"method": "r²SCAN", "program": "our DFT code", "energy_above_hull_meV_per_atom": 93, "magnetic_order": "none"}, "notes_on_the_results": {"notes": ["The gradient at Ni1 and Ni2 is less sure than the known error says. In our repeats of gradients over 0.3 × 10²¹ V/m² that passed our other checks, our DFT code's and VASP's sizes differed by over a quarter at 17 of 48 sites of Ni and 12 of 44 of Ir, against 4% of all others.", "At Ni1, Ni2 and P, a coarser mesh of k-points may change the gradient by up to a quarter, or by 0.04 × 10²¹ V/m² where it is small.", "Where the asymmetry is near 1, Vzz's sign and axis say little."]}, "run_times": {"this_property": ["Our DFT code, r²SCAN single point with electric field gradients, 2 runs (19 atoms): 11 s (350 k-points) and 39 s (800 k-points) on 16 vCPUs."]}}